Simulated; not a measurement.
{"formula": "Mg2FeH6", "space_group": "Fm-3m", "property": "elastic stiffness", "method": {"name": "r²SCAN, from the stresses under strains of about 1% with the atoms relaxed, at 0 K", "program": "dft", "known_error": "In our tests of r²SCAN on semiconductors and insulators without moments, the bulk modulus was typically 6% from the measured one (167 crystals), and the shear modulus 4%, mostly too high (57)."}, "notes": ["The constants are the independent ones, in Voigt's notation.", "The first three moduli are a polycrystal's, as Hill's means of Reuss's and Voigt's bounds, and they give the sound speeds and the Debye temperature. The hydrostatic bulk modulus is a single crystal's, in the limit of zero pressure. The minimum conductivity is Cahill's estimate of what vibrations alone would carry in the same solid fully disordered, at high temperature, and isn't the crystal's.", "An elastically stable crystal can still have unstable vibrations.", "The remaining notes are on the crystal's structure and ground state.", "The gap in r²SCAN is typically 20 to 30% too narrow, by our tests."], "values": {"bulk_modulus_GPa": 85.1, "shear_modulus_GPa": 67.0, "young_modulus_GPa": 159, "poisson_ratio": 0.19, "elastically_stable": true, "elastic_constants_GPa": {"C11": 182, "C12": 36.9, "C44": 63.7}, "density_g_per_cm3": 2.85, "hydrostatic_bulk_modulus_GPa": 85.1, "bulk_modulus_bounds_GPa": [85.1, 85.1], "shear_modulus_bounds_GPa": [66.9, 67.1], "universal_anisotropy_index": 0.02, "bulk_over_shear_modulus": 1.27, "young_moduli_along_x_y_z_GPa": [169, 169, 169], "linear_compressibilities_along_x_y_z_per_TPa": [3.92, 3.92, 3.92], "longitudinal_sound_speed_km_per_s": 7.82, "transverse_sound_speed_km_per_s": 4.85, "mean_sound_speed_km_per_s": 5.34, "debye_temperature_K": 826, "minimum_lattice_thermal_conductivity_W_per_m_K": 2.6}, "measured": ["The measured bulk modulus is 75.4 GPa, by high-pressure X-ray diffraction, on a powder (George et al., International Journal of Hydrogen Energy, 2009).", "A bulk modulus that is fitted to volumes under pressure depends on how fast the fit lets it rise with pressure, and can be off by several per cent. At room temperature it also tends to lie below its value at 0 K.", "Measured: density 2.74 g/cm³.", "Measured: density 2.72 g/cm³."], "structure": {"cell": {"a": 6.359}, "sites": [["Mg", "8c", 0.25, 0.25, 0.25], ["Fe", "4a", 0, 0, 0], ["H", "24e", 0.243, 0, 0]], "relaxed_in": "r²SCAN", "starting_structure": "a measured one, of the deuterated compound, from the Crystallography Open Database"}, "ground_state": {"method": "r²SCAN", "program": "dft", "energy_above_hull_meV_per_atom": 0, "magnetic_order": "none"}, "run_times": {"this_property": ["r²SCAN relaxation in a fixed cell for the elastic constants (9 atoms, 7×7×7 k-mesh, 4 steps): 7 s on 4 vCPUs (Intel Xeon).", "r²SCAN relaxation in a fixed cell for the elastic constants (9 atoms, 7×7×7 k-mesh, 3 steps): 4 s on 16 vCPUs (AMD EPYC).", "Together these used 92 vCPU-seconds."]}}